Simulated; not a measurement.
{"step": "SiH3Cl* → SiH2Cl* + H*", "covered_by": "Br*, 10 in the cell, or 7.4 a nm²", "face": "Mo₃Si(110)", "about": "Part of a network of reactions for the thermal atomic layer deposition of Mo3Si on itself. The slab was cut from the crystal at rev-vdW-DF2's lattice (a = 4.891 Å), and is 6.7 Å thick, with its lowest 44% of atoms held and Si outermost. In rev-vdW-DF2 it had the lowest surface energy of 15 endings of 5 low-index faces that aren't polar, each in its smallest cell, at chemical potentials midway between those of the film's equilibria with its two neighbouring solids. In rev-vdW-DF2's tests of this slab with Cl, CO and an adatom, a finer k-mesh than the energies' moved an energy of adsorption by up to 0.008 eV (0.5%), a wider cell (where the site was the same) by 0.005 eV (0.3%), and more held layers by 0.05 eV (3.1%), where the percentages are of those energies' mean size.", "method": "Plane-wave PAW DFT in our DFT code. rev-vdW-DF2 made the structures and vibrations, from starts that learned potentials proposed, and r²SCAN+rVV10, optB88-vdW and RPBE are single points on those structures. optB88-vdW is close kin to rev-vdW-DF2, so their agreement shows little. RPBE has no dispersion, so it binds large fragments too weakly, to the slab and to each other. A star marks what is adsorbed. Energies are electronic, with no zero-point energy unless they say so. PET-MAD ran with D3 dispersion. The slab is Mo48Si24, with its lowest 32 atoms held, in a cell of 1.35 nm² by 25 Å, with a dipole correction. Its k-mesh is 2×2 shifted for structures and 3×3 shifted for energies, which are extrapolated from a Gaussian smearing of 0.2 eV. Each energy had a search for lower electronic states. rev-vdW-DF2's also tested for a magnet, and the other methods have spin only where it found one. In a bond or a structure the slab's atoms are marked (s) and the layer's (l), and z is from the slab's highest atom under the layer alone. Atoms count as bonded within 1.22 times the sum of their covalent radii plus 0.1 Å, and hollows of different stacking aren't told apart. Wavenumbers are with the slab held still, so by the reduced mass the stretch of a bond to one of its atoms is too low, by up to about half where that atom is much the lighter. The layer is held still too, so the stretch of a heavy atom's bond to one of its light atoms can be several times too low. The layer's copies are spectators, and whatever the equation names is added to them. Every structure has that same count, which stay whole on the slab but are arranged anew, and its energy is taken against the layer alone, as its own search arranged it, which needn't be the lowest way. What is added can squeeze the spectators into the rest of a small cell, which can cost more than on a wide face at this coverage. Only a metal atom that is added, bare or in a complex, may bond to spectators, and not if one of its ligands is their like. Any other bond to one counts as another species, and so as another step. Whether such a layer would form, or last at a process's temperature, isn't tested here. Each reactant and product is at its lowest found, in a cell of its own with the whole layer. But SiH3Cl* was sought by landing the free molecule, so a lower form may lie behind a barrier. A path may pass through such a form, and the values still count from the given one.", "the_layer_alone_in_rev-vdW-DF2": {"copies_by_their_bonds": {"Br to 1 Mo and 1 Si": 6, "Br to 1 Mo": 2, "Br to 1 Si": 2}}, "search": "The learned potential PET-MAD began 18 scans and 40 guesses with the bonds half made, tried tops in 64 further arrangements of the spectators, and refined the lowest. DFT tried 2 of its lowest paths, and a lower one may exist. Moves between sites, of the spectators too, are taken to be faster than the step.", "known_errors": ["Against 15 barriers of small molecules on Ru, Rh, Ir and NiAl, derived from measurements (three are those of functionals that match molecular beams, one of them RPBE), the mean absolute error was 0.41 eV (46% of the mean size) in rev-vdW-DF2, 0.50 (55%) in r²SCAN+rVV10, 0.35 (39%) in optB88-vdW and 0.16 (18%) in RPBE. On average rev-vdW-DF2 put the 7 from the gas 0.56 eV (77%) too low, the 5 splittings on the surface 0.29 eV (31%) too low and the 3 recombinations 0.28 eV (22%) too high. In rev-vdW-DF2, 29 differences between them of over 0.2 eV (0.87 on average) were 58% off, and 86% had the right sign. So rev-vdW-DF2 missed our pass mark (0.2 eV and 25%, with differences under 50% off and 85% right in sign). RPBE met it. Trends between faces are barely tested. No measured case had a halogen, a precursor or a large ligand, or was on Mo or a silicide.", "That check is of clean faces. Among spectators only two values were checked, water's binding among O on Ru and CO's barrier to burning among O on Rh (with 0.44 of a layer, against the measured 0.5), and the mean absolute error was 0.18 eV (20% of the mean size) in rev-vdW-DF2, 0.33 (37%) in r²SCAN+rVV10, 0.18 (21%) in optB88-vdW and 0.27 (30%) in RPBE. These are too few for a pass.", "A lower arrangement may exist. A fragment that is no step's reactant has seldom had such a start.", "Of 161 random states and tops on covered faces, a search twice as long from another seed found one lower by over 0.1 eV for 29 (18%), by 1.12 eV at most, and only a higher one for 25. It found one for 1 of the 2 that had none.", "In 14 random cases with no spin in the narrower cells, VASP's r²SCAN+rVV10 gave the saddles' heights over their two ends within 0.008 eV of this program's on average (1.0% of their mean size), and 0.04 eV at worst."], "outcome": "The top is a saddle that was converged on DFT's forces, with a negative curvature along its mode. DFT relaxations from its two sides gave the structures before and after it. Those could stop at 0.05 eV/Å, so either may be a shelf and no true minimum.", "top_above_the_reactants_eV": {"covered": {"rev-vdW-DF2": 0.85, "r²SCAN+rVV10": 0.88, "optB88-vdW": 1.07, "RPBE": 1.83, "range": "0.98 eV, 85% of their mean size (0.22 eV without RPBE)"}, "clean": {"rev-vdW-DF2": 0.17, "r²SCAN+rVV10": 0.21, "optB88-vdW": 0.17, "RPBE": 0.16}}, "top_above_the_free_molecule_eV": {"covered": {"rev-vdW-DF2": 0.59, "r²SCAN+rVV10": 0.6, "optB88-vdW": 0.73, "RPBE": 1.96, "range": "1.37 eV, 141% of their mean size (0.14 eV without RPBE)", "signs": "agree"}, "clean": {"rev-vdW-DF2": -1.4, "r²SCAN+rVV10": -1.48, "optB88-vdW": -1.26, "RPBE": -0.73}}, "top_above_the_products_eV": {"covered": {"rev-vdW-DF2": 0.43, "r²SCAN+rVV10": 0.53, "optB88-vdW": 0.4, "RPBE": 0.55, "range": "0.15 eV, 31% of their mean size (0.13 eV without RPBE)"}, "clean": {"rev-vdW-DF2": -0.09, "r²SCAN+rVV10": -0.11, "optB88-vdW": -0.1, "RPBE": -0.13}}, "reaction_energy_eV": {"covered": {"rev-vdW-DF2": 0.42, "r²SCAN+rVV10": 0.35, "optB88-vdW": 0.67, "RPBE": 1.28, "range": "0.93 eV, 137% of their mean size (0.32 eV without RPBE)", "signs": "agree"}, "clean": {"rev-vdW-DF2": 0.25, "r²SCAN+rVV10": 0.32, "optB88-vdW": 0.27, "RPBE": 0.29}}, "rise_of_the_top_from_the_clean_face_eV": {"rev-vdW-DF2": 2.0, "r²SCAN+rVV10": 2.09, "optB88-vdW": 1.99, "RPBE": 2.69, "range": "0.70 eV, 32% of their mean size (0.10 eV without RPBE)", "signs": "agree"}, "entrance": {"about": "A rough estimate of what it costs to get through the layer. PET-MAD pressed the molecule through the layer onto the slab and lifted it off in several ways, and DFT relaxed only the highest point of the lowest one or two, with the height of its centre held and springs that keep its bonds from stretching far, which can raise it. A point whose layer then moved by over 0.8 Å is passed over, so the easiest way in may be lower. It lay 1.8 Å from the slab. That is no saddle, it includes any rearranging of the layer, and the factor has no entropy.", "above_the_free_molecule_eV": {"rev-vdW-DF2": 0.62, "r²SCAN+rVV10": 0.56, "optB88-vdW": 0.72, "RPBE": 1.88, "range": "1.32 eV, 140% of their mean size (0.16 eV without RPBE)", "signs": "agree"}, "°C": [200, 300, 400], "log10_Boltzmann_factor": {"rev-vdW-DF2": [-6.6, -5.4, -4.6], "r²SCAN+rVV10": [-5.9, -4.9, -4.2], "optB88-vdW": [-7.7, -6.3, -5.4], "RPBE": [-20.0, -16.5, -14.1], "range": [14.1, 11.6, 9.9], "range_without_RPBE": [1.8, 1.4, 1.2]}}, "rates": {"about": "By transition-state theory, at kT/h over the highest in free energy of the top and the two sides, with no tunnelling, diffusion or count of equivalent paths. Where two fragments meet, a constant is per site, and is to be multiplied by both coverages. The adsorbate's atoms vibrate harmonically on a rigid slab, with imaginary modes and those under 50 cm⁻¹ raised to that, which understates the entropy of what is loosely bound. They leave out the layer's own vibrations and the entropy of its arrangements.", "°C": [200, 300, 400], "forward": {"rev-vdW-DF2_zero_point_change_to_the_top_eV": -0.06, "rev-vdW-DF2_prefactor_over_the_top_at_300_°C_per_s": "9.1e+10", "log10_rate_constant_per_s": {"rev-vdW-DF2": [2.6, 4.0, 5.1], "r²SCAN+rVV10": [2.3, 3.8, 4.9], "optB88-vdW": [0.2, 2.1, 3.4], "RPBE": [-7.9, -4.6, -2.2], "range": [10.5, 8.6, 7.3], "range_without_RPBE": [2.4, 1.9, 1.7]}}, "backward": {"rev-vdW-DF2_zero_point_change_to_the_top_eV": -0.03, "rev-vdW-DF2_prefactor_over_the_top_at_300_°C_per_s": "1.4e+13", "log10_rate_constant_per_s": {"rev-vdW-DF2": [8.8, 9.6, 10.2], "r²SCAN+rVV10": [7.7, 8.7, 9.4], "optB88-vdW": [9.1, 9.9, 10.4], "RPBE": [7.5, 8.5, 9.3], "range": [1.6, 1.4, 1.1], "range_without_RPBE": [1.4, 1.2, 1.0]}}, "from_the_gas": {"about": "Of an ideal gas that is trapped at every collision, and then either leaves or takes this step, on 15 sites a nm². It assumes a free way to where the path begins, which may be a ready hole in the layer, so the real chance may be orders of magnitude lower, as by the entrance's factor.", "collisions_per_site_and_s_at_10_Pa": [9900.0, 9000.0, 8300.0], "log10_chance_per_collision_if_the_way_in_is_free": {"rev-vdW-DF2": [-10.0, -8.8, -8.0], "r²SCAN+rVV10": [-10.2, -8.9, -8.0], "optB88-vdW": [-11.5, -10.0, -9.0], "RPBE": [-24.6, -20.8, -18.2], "range": [14.6, 12.0, 10.2], "range_without_RPBE": [1.5, 1.2, 1.0]}}}, "in_rev-vdW-DF2": {"apart": {"SiH3Cl*": "it lies clear of the slab", "H*": "H to 2 Mo", "SiH2Cl*": "Si to 1 Mo and 1 Si; H to 1 Mo"}, "along_the_path": {"before": {"eV_against_the_top_on_the_structures_mesh": -0.11, "parting_Si1–H2_Å": 1.6, "bonded": "Si to 1 Mo; H to 1 Mo"}, "top": {"eV_against_the_top_on_the_structures_mesh": 0.0, "parting_Si1–H2_Å": 2.07, "bonded": "Si to 1 Mo; H to 1 Mo; Cl to 1 Si"}, "after": {"eV_against_the_top_on_the_structures_mesh": -0.11, "parting_Si1–H2_Å": 2.53, "bonded": "Si to 1 Mo; H to 2 Mo; Cl to 1 Si"}}, "at_the_top": {"bonds_to_the_slab_Å": {"Si1–Mo(s)": [2.54], "H2–Mo(s)": [1.76], "Cl5–Si(s)": [2.61]}, "own_bonds_Å": {"Si1–H3": 1.49, "Si1–H4": 1.49, "Si1–Cl5": 2.19}, "bader_charge_e": -0.36, "bader_charges_e": {"Si1": 1.89, "H2": -0.31, "H3": -0.63, "H4": -0.63, "Cl5": -0.68}, "work_function_eV": {"the_layer_alone": 5.41, "with_it": 5.41}, "wavenumbers_cm-1": "410i 61 100 129 184 277 386 466 529 640 756 906 1690 2161 2181", "to_the_nearest_spectators_Å": ["H3–Br(l) 2.64", "Cl5–Br(l) 3.27", "H3–Br(l) 3.40"], "structure_Å": "Si1 0.00 0.00 1.84; H2 0.16 1.70 0.68; H3 -0.18 -1.43 2.23; H4 0.94 0.60 2.83; Cl5 -1.93 0.87 2.42; Mo(s) 0.17 0.54 -0.64; Si(s) -2.24 1.29 -0.14; Br(l) -2.44 -2.80 2.31; Br(l) -4.34 3.01 1.85; Br(l) 0.10 -4.77 1.69"}}, "notes": ["SiH3Cl* is bound differently on the clean face (Si to 2 Mo and 2 Si; H to 1 Mo (×2)), so the two faces' values are of unlike states.", "Where a top lies below the reactants or the products, the barrier is only the rise to the higher of those.", "In RPBE the reactant lies above the free molecule at this structure, so barriers and rates from that state mean little there."], "run_times": ["a search for a fragment's layers with the learned potential PET-MAD (92 atoms): 2,892 s on 16 vCPUs (AMD EPYC).", "anneals by molecular dynamics, and relaxations with a learned potential, and not DFT (82 atoms): 86 s on one shared H100.", "relaxations with a learned potential, and not DFT (82 atoms): 2 s on one shared H100.", "rev-vdW-DF2 relaxation of a slab in our DFT code, 5 runs (82 atoms): 75 to 160 s each on 16 vCPUs (AMD EPYC, Intel Xeon).", "rev-vdW-DF2 single point on a slab in our DFT code, with a search for lower electronic states, 4 runs (82 to 87 atoms): 21 to 367 s each on 16 vCPUs (AMD EPYC).", "a search for a fragment's poses with the learned potential PET-MAD (77 atoms): 253 s on 16 vCPUs (AMD EPYC).", "a search for a step's saddles with the learned potential PET-MAD, 2 runs (77 to 87 atoms): 780 to 865 s each on 16 vCPUs (AMD EPYC).", "a search for a fragment's poses among spectators with the learned potential PET-MAD (87 atoms): 523 s on 16 vCPUs (AMD EPYC).", "rev-vdW-DF2 search for a saddle and its ends in our DFT code, with the learned potential PET-MAD choosing the steps (87 atoms): 497 s on 16 vCPUs (AMD EPYC).", "r²SCAN+rVV10 single point on a slab in our DFT code, with a search for lower electronic states, 2 runs (82 to 87 atoms): 125 to 140 s each on 16 vCPUs (AMD EPYC).", "optB88-vdW single point on a slab in our DFT code, with a search for lower electronic states, 2 runs (82 to 87 atoms): 44 to 63 s each on 16 vCPUs (AMD EPYC).", "RPBE single point on a slab in our DFT code, with a search for lower electronic states, 2 runs (82 to 87 atoms): 47 to 86 s each on 16 vCPUs (AMD EPYC, Intel Xeon).", "rev-vdW-DF2 force constants of an adsorbate by finite differences in our DFT code (87 atoms): 366 s on 16 vCPUs (AMD EPYC)."]}